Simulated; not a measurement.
{"material": "amorphous SiO₂/largely crystalline HfO₂ with an oxide layer of 75% Ti and 25% Dy", "family": "dipole layers between amorphous silica and largely crystalline hafnia", "design": {"dopant": "Dy", "codopant": "Ti", "share": 75}, "added_cations_1e14_per_cm2": {"Dy": 1.81, "Ti": 5.44}, "method": "Learned potentials made this structure. NEP89 quenched the two films, and PET-MAD relaxed them, and then, with every mass set to 25 u, melted the middle of the stack at 5000 K, held it at 3200 K for 4.5 ps, cooled it to 1400 K in 9 ps and then to 100 K, and relaxed it. r²SCAN in our DFT code at 500 eV (PAW, Γ point, dipole correction) then relaxed it for up to 12 steps, towards 0.12 eV/Å. Atoms tagged 0 stayed where the potentials put them, and those tagged 2 moved as one body. The undoped stacks' and crystalline oxides' values were calculated beforehand in our DFT code, with the same PAW files. A threshold shift is the vacuum step of a blank, which is the same stack with a layer of HfO₂, less this stack's. The learned potential is poor for open 4f shells, so it melted Y in place of Dy, and only the DFT relaxation tells the two apart. There Dy is trivalent, with its 4f electrons held in the core, so their levels are left out of the gap.", "check_against_measurements": "This method missed its check: for six elements, differences between mean shifts were 0.32 V off, where 0.25 was allowed and predicting no change gives 0.44. That supports a large change's direction, and not its size. The other quantities are unchecked. Measured with Dy alone, in other stacks: about −0.25 V from a 1 nm cap, of which an unknown share reached the interface (Van Elshocht et al., Journal of Vacuum Science and Technology B 27, 209, 2009). Measured with Ti alone, in other stacks: about +0.25 V for 1 nm of its oxide (Maeng et al., Applied Physics Letters 96, 082905, 2010).", "limits": "There is no silicon channel, gate metal or fixed charge, and the layer was put at the interface by hand. The potentials have no explicit long-range electrostatics. PET-MAD's energies favour large dipoles more than r²SCAN's do, so it probably exaggerates differences between layers. The slab's free faces can set its gap. The melt's height is fixed by an assumed volume for each oxide, which the added thickness mostly repeats.", "note": "This is one small glass. Its step scatters from glass to glass by 0.6 to 1.2 V, depending on the layer, so only the mean of many is a prediction. A state's shares are as our DFT code divides it among the atoms, and another division would give other shares.", "caution": "Some of these results are doubtful; see the notes after them.", "zero_of_the_shifts": "The blank only adds HfO₂ to HfO₂, which should shift nothing, yet its vacuum step lies 0.26 ± 0.05 V from that of the stack with no layer, for an unknown cause. So the zero of these shifts is unsure by about that much, and those from the blank were mostly more negative than the measured ones. This layer's mean shift is negative from the blank and positive from the stack with no layer, so the calculation doesn't show which way it moves a threshold.", "threshold_shift_of_all_cells_V": {"mean": -0.011, "standard_error": 0.064, "cells": 127, "mean_from_the_stack_with_no_layer": 0.257}, "r2SCAN": {"vacuum_step_hafnia_less_silica_eV": -1.493, "slab_gap_eV": 3.111, "highest_filled_state_shares": {"Si": 0.0, "O": 0.93, "Hf": 0.06, "Ti": 0.01, "Dy": 0.0}, "lowest_empty_state_shares": {"Si": 0.01, "O": 0.21, "Hf": 0.01, "Ti": 0.76, "Dy": 0.01}, "threshold_shift_V": -0.528, "largest_force_left_eV_per_angstrom": 0.112, "dopants": {"Dy": {"effective_coordination_number": 4.96, "oxygen_bond_angstrom": 2.268, "share_of_its_oxygens_on_Si": 0.36, "share_of_its_oxygens_on_Hf": 0.18}, "Ti": {"effective_coordination_number": 4.52, "oxygen_bond_angstrom": 1.902, "share_of_its_oxygens_on_Si": 0.31, "share_of_its_oxygens_on_Hf": 0.58}}, "Si_O_Si_bridges": 43, "oxygens_on_one_Si": 10, "O_O_bonds": 0}, "structure_from_the_learned_potentials": {"cell_angstrom": [10.5, 10.5, 29.0], "elements": "Si O O Si O O Si O O O O O O O O O O O Si Si O Si O O O O Si Si O O Si O O Si Si O Si O Si Si O O O O Si Si O O O O O O O Si Si O O O Si Si Si O O Si O O O Si O O O Si O Hf Hf O Hf O O O Hf O O Hf O O O O O O Hf Hf Hf O O O O Hf O Hf Hf O O Hf Hf O O Hf O Hf Hf O Hf O Hf O Hf O O O O O Hf O O Hf O O O Hf O O O O O O O O O O O Hf O Hf O O O O Ti Dy O Ti O O O O Ti O Ti O Dy O Ti O Ti O O", "tags": "11011001011100100110111101100100010001010000011110010010001101101000101011122212211221222112121122221112122112222112111122112212112121122122111211111111111111111111111", "positions_angstrom": [[5.351, 10.101, 10.864], [3.398, 6.633, 9.925], [6.627, 9.704, 5.47], [0.45, 4.167, 14.535], [6.783, 6.358, 12.453], [6.718, 4.893, 7.664], [4.509, 2.993, 8.377], [5.897, 2.89, 9.179], [7.6, 8.615, 7.761], [1.823, 4.922, 15.044], [9.738, 7.693, 12.688], [6.635, 9.858, 9.942], [5.556, 5.339, 5.326], [1.045, 4.351, 5.987], [4.056, 9.757, 9.928], [8.348, 3.036, 8.327], [1.243, 9.675, 5.601], [7.319, 4.648, 10.366], [0.596, 4.813, 11.526], [0.204, 8.68, 6.377], [2.158, 3.73, 19.672], [5.377, 3.053, 13.779], [5.086, 1.158, 11.269], [3.249, 0.552, 12.906], [4.457, 6.346, 7.446], [5.646, 1.489, 14.269], [3.541, 5.992, 11.436], [7.862, 9.688, 6.546], [9.864, 2.401, 6.29], [0.354, 3.388, 10.77], [4.021, 10.445, 8.486], [7.293, 3.114, 5.878], [2.915, 6.08, 5.353], [1.197, 2.355, 9.819], [3.371, 5.82, 8.509], [4.822, 3.277, 6.797], [7.117, 3.914, 8.907], [9.045, 10.194, 9.383], [1.555, 5.878, 6.243], [6.414, 4.947, 11.71], [3.652, 4.265, 8.926], [3.831, 10.454, 5.366], [1.917, 5.953, 7.824], [3.85, 1.557, 8.576], [6.113, 4.17, 6.325], [3.662, 1.745, 11.883], [4.857, 5.053, 11.3], [10.374, 6.05, 10.764], [5.493, 9.06, 12.068], [1.891, 1.73, 6.219], [5.171, 9.845, 7.505], [2.577, 2.196, 10.754], [8.015, 0.734, 7.035], [0.844, 2.901, 6.723], [9.845, 7.578, 11.096], [9.223, 9.119, 5.868], [2.683, 10.059, 7.651], [0.941, 3.118, 8.337], [0.113, 9.816, 9.356], [7.892, 9.058, 9.328], [2.395, 0.167, 6.164], [2.178, 5.142, 11.7], [0.401, 8.741, 10.555], [8.362, 2.306, 6.856], [0.818, 0.776, 9.574], [4.749, 7.971, 5.447], [0.517, 7.113, 5.985], [4.431, 6.442, 5.832], [8.443, 7.818, 10.237], [0.293, 8.938, 7.984], [10.485, 4.676, 13.049], [5.069, 9.499, 5.906], [10.465, 9.003, 18.142], [6.208, 2.308, 19.6], [1.33, 9.048, 19.579], [3.608, 9.107, 21.854], [4.725, 7.359, 22.143], [6.09, 0.356, 23.615], [5.18, 0.273, 19.831], [3.606, 5.612, 21.855], [4.723, 0.358, 22.14], [4.896, 7.27, 19.921], [6.385, 6.403, 15.267], [7.389, 9.101, 23.244], [3.608, 2.11, 21.853], [10.259, 7.326, 20.058], [8.858, 5.605, 21.855], [6.134, 2.102, 21.657], [8.533, 0.352, 23.666], [7.622, 5.75, 17.776], [1.165, 5.453, 19.578], [2.14, 9.106, 23.248], [8.916, 4.038, 18.013], [3.284, 3.859, 23.667], [4.023, 3.0, 12.874], [7.4, 3.513, 16.612], [8.533, 3.85, 23.665], [4.722, 3.86, 22.141], [8.538, 7.353, 23.672], [7.385, 2.101, 23.241], [3.628, 0.534, 18.285], [6.959, 10.45, 16.169], [5.577, 8.423, 17.578], [2.137, 2.108, 23.243], [0.999, 2.18, 19.474], [0.841, 3.858, 23.617], [8.859, 9.101, 21.854], [8.953, 7.506, 18.457], [10.057, 2.338, 17.893], [9.977, 7.353, 22.146], [9.973, 3.853, 22.142], [0.888, 9.096, 21.664], [7.388, 5.602, 23.244], [4.975, 2.194, 18.017], [6.162, 8.858, 19.497], [3.289, 7.36, 23.674], [9.178, 0.328, 18.073], [7.517, 3.877, 19.479], [10.284, 5.74, 17.948], [7.955, 9.365, 18.772], [6.136, 9.099, 21.66], [6.096, 7.353, 23.617], [1.05, 1.06, 15.838], [0.49, 7.346, 15.322], [6.091, 3.856, 23.615], [2.137, 5.608, 23.247], [4.637, 8.857, 14.602], [0.884, 2.102, 21.659], [7.462, 1.47, 18.222], [6.177, 1.798, 16.413], [6.135, 5.603, 21.659], [2.233, 10.144, 15.006], [0.886, 5.602, 21.661], [10.127, 3.933, 19.929], [4.288, 0.66, 16.271], [3.283, 0.359, 23.665], [8.857, 2.1, 21.851], [2.256, 0.475, 19.815], [0.846, 7.352, 23.622], [0.842, 0.358, 23.616], [10.132, 0.48, 19.91], [6.226, 5.583, 19.501], [7.454, 7.22, 19.827], [9.973, 0.352, 22.142], [7.186, 8.474, 14.146], [0.646, 2.579, 14.646], [9.883, 0.254, 16.201], [5.065, 3.923, 20.083], [4.112, 0.102, 14.531], [2.398, 7.995, 14.366], [9.891, 4.867, 15.585], [6.716, 8.691, 16.054], [2.297, 7.242, 19.602], [5.295, 3.722, 15.28], [3.773, 6.996, 12.72], [1.973, 1.517, 17.56], [6.189, 5.114, 16.417], [3.064, 9.101, 18.255], [1.167, 5.998, 16.389], [5.021, 5.676, 17.77], [8.925, 6.925, 14.495], [8.348, 7.979, 16.465], [3.536, 7.135, 18.045], [6.529, 3.763, 12.854], [5.794, 7.762, 13.259], [2.325, 5.614, 17.856], [2.883, 7.262, 16.295]]}, "structure_after_r2SCAN": {"cell_angstrom": [10.5, 10.5, 29.0], "elements": "Si O O Si O O Si O O O O O O O O O O O Si Si O Si O O O O Si Si O O Si O O Si Si O Si O Si Si O O O O Si Si O O O O O O O Si Si O O O Si Si Si O O Si O O O Si O O O Si O Hf Hf O Hf O O O Hf O O Hf O O O O O O Hf Hf Hf O O O O Hf O Hf Hf O O Hf Hf O O Hf O Hf Hf O Hf O Hf O Hf O O O O O Hf O O Hf O O O Hf O O O O O O O O O O O Hf O Hf O O O O Ti Dy O Ti O O O O Ti O Ti O Dy O Ti O Ti O O", "tags": "11011001011100100110111101100100010001010000011110010010001101101000101011122212211221222112121122221112122112222112111122112212112121122122111211111111111111111111111", "positions_angstrom": [[5.286, 10.062, 10.852], [3.363, 6.618, 9.925], [6.627, 9.704, 5.47], [0.15, 3.973, 14.346], [6.712, 6.248, 12.421], [6.718, 4.893, 7.664], [4.509, 2.993, 8.377], [5.901, 2.884, 9.166], [7.6, 8.615, 7.761], [1.545, 4.659, 14.89], [9.688, 7.604, 12.623], [6.592, 9.829, 9.962], [5.556, 5.339, 5.326], [1.045, 4.351, 5.987], [4.01, 9.714, 9.902], [8.348, 3.036, 8.327], [1.243, 9.675, 5.601], [7.291, 4.62, 10.373], [0.46, 4.754, 11.414], [0.204, 8.68, 6.377], [1.797, 3.488, 19.453], [5.209, 2.9, 13.65], [5.005, 1.123, 11.225], [3.068, 0.453, 12.735], [4.457, 6.346, 7.446], [5.455, 1.326, 14.107], [3.438, 5.876, 11.384], [7.862, 9.688, 6.546], [9.864, 2.401, 6.29], [0.225, 3.307, 10.716], [4.021, 10.445, 8.486], [7.293, 3.114, 5.878], [2.915, 6.08, 5.353], [1.116, 2.314, 9.778], [3.371, 5.82, 8.509], [4.822, 3.277, 6.797], [7.117, 3.914, 8.907], [9.001, 10.171, 9.396], [1.555, 5.878, 6.243], [6.322, 4.848, 11.682], [3.652, 4.265, 8.926], [3.831, 10.454, 5.366], [1.917, 5.953, 7.824], [3.85, 1.557, 8.576], [6.113, 4.17, 6.325], [3.54, 1.668, 11.78], [4.77, 4.958, 11.26], [10.288, 6.007, 10.64], [5.354, 9.012, 12.049], [1.891, 1.73, 6.219], [5.171, 9.845, 7.505], [2.501, 2.181, 10.658], [8.015, 0.734, 7.035], [0.844, 2.901, 6.723], [9.782, 7.525, 11.036], [9.223, 9.119, 5.868], [2.683, 10.059, 7.651], [0.941, 3.118, 8.337], [0.066, 9.784, 9.354], [7.846, 9.046, 9.33], [2.395, 0.167, 6.164], [2.047, 5.064, 11.608], [0.346, 8.691, 10.534], [8.362, 2.306, 6.856], [0.758, 0.744, 9.53], [4.749, 7.971, 5.447], [0.517, 7.113, 5.985], [4.431, 6.442, 5.832], [8.373, 7.789, 10.214], [0.293, 8.938, 7.984], [10.26, 4.622, 12.893], [5.069, 9.499, 5.906], [10.139, 8.782, 17.908], [5.859, 2.106, 19.371], [0.986, 8.846, 19.34], [3.216, 8.883, 21.599], [4.334, 7.135, 21.888], [5.699, 0.132, 23.361], [4.824, 0.052, 19.588], [3.215, 5.388, 21.6], [4.331, 0.134, 21.886], [4.536, 7.062, 19.653], [6.155, 6.219, 15.054], [6.997, 8.877, 22.989], [3.216, 1.886, 21.598], [9.912, 7.103, 19.822], [8.467, 5.381, 21.6], [5.743, 1.878, 21.402], [8.141, 0.128, 23.411], [7.345, 5.546, 17.578], [0.841, 5.226, 19.353], [1.748, 8.882, 22.993], [8.627, 3.822, 17.805], [2.892, 3.635, 23.412], [3.85, 2.922, 12.773], [7.129, 3.31, 16.408], [8.141, 3.626, 23.41], [4.331, 3.636, 21.886], [8.146, 7.129, 23.417], [6.994, 1.877, 22.987], [3.301, 0.31, 18.042], [6.802, 10.3, 15.991], [5.281, 8.26, 17.343], [1.746, 1.884, 22.988], [0.652, 1.938, 19.218], [0.45, 3.634, 23.362], [8.468, 8.877, 21.599], [8.622, 7.281, 18.254], [9.73, 2.106, 17.638], [9.585, 7.129, 21.891], [9.581, 3.629, 21.887], [0.497, 8.872, 21.409], [6.996, 5.378, 22.989], [4.649, 1.985, 17.79], [5.836, 8.649, 19.267], [2.898, 7.136, 23.419], [8.851, 0.098, 17.777], [7.166, 3.668, 19.242], [10.0, 5.526, 17.722], [7.621, 9.148, 18.521], [5.744, 8.875, 21.405], [5.704, 7.129, 23.362], [0.78, 0.849, 15.548], [0.237, 7.117, 15.158], [5.7, 3.632, 23.36], [1.746, 5.384, 22.992], [4.435, 8.65, 14.492], [0.493, 1.878, 21.404], [7.152, 1.275, 18.028], [5.918, 1.62, 16.241], [5.744, 5.379, 21.404], [2.008, 9.925, 14.765], [0.494, 5.378, 21.406], [9.765, 3.718, 19.676], [4.052, 0.428, 16.061], [2.892, 0.135, 23.411], [8.466, 1.876, 21.596], [1.919, 0.267, 19.565], [0.454, 7.128, 23.367], [0.45, 0.134, 23.362], [9.776, 0.253, 19.644], [5.9, 5.357, 19.272], [7.099, 7.019, 19.615], [9.582, 0.128, 21.887], [7.006, 8.34, 14.031], [0.313, 2.382, 14.386], [9.652, 0.012, 15.939], [4.708, 3.717, 19.829], [3.893, -0.109, 14.34], [2.125, 7.792, 14.207], [9.579, 4.655, 15.381], [6.499, 8.551, 15.908], [1.945, 7.033, 19.394], [5.033, 3.552, 15.135], [3.649, 6.866, 12.666], [1.66, 1.289, 17.281], [5.945, 4.941, 16.21], [2.735, 8.88, 18.026], [0.902, 5.768, 16.202], [4.747, 5.503, 17.529], [8.678, 6.725, 14.296], [8.104, 7.754, 16.267], [3.221, 6.924, 17.874], [6.397, 3.625, 12.785], [5.605, 7.631, 13.176], [2.062, 5.376, 17.672], [2.606, 7.025, 16.105]]}, "notes_on_the_results": {"known_limit": "Where our DFT code holds a lanthanide's 4f shell in the core, it uses pslibrary's PAW files with an added f projector. That projector was set by agreement with VASP, so a repeat in VASP isn't wholly independent. "}, "run_times": ["melt and quench of 2 cells with the learned potential PET-MAD, 64 runs (167 atoms): 2,048 to 5,146 s each on 4 vCPUs (AMD EPYC, Intel Xeon).", "r²SCAN relaxation in our DFT code, 127 runs (167 atoms): 100 to 1,174 s each on 16 vCPUs (AMD EPYC, Intel Xeon).", "HSE06 single point in our DFT code, 4 runs (167 atoms): 507 to 1,115 s each on 16 vCPUs (AMD EPYC, Intel Xeon)."]}